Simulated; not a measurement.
{"formula": "VGe2", "space_group": "P6_222", "property": "dilute substitutional solute", "of": {"solute": "Mn"}, "method": {"name": "r²SCAN supercell, relaxed in a fixed cell and corrected for its strain", "program": "dft", "known_error": "In pure non-magnetic metals, plain r²SCAN missed 22 measured heats of solution by 0.13 eV on average and up to 0.5, 32 changes of volume by 0.6 Å³ and up to 3.8, with transition metals' the worst, and 18 bindings with a vacancy by 0.07 eV and up to 0.2, and all three heats at saturation were 0.3 to 0.7 eV too high; no compound was checked; no magnet was checked in this functional."}, "notes": ["One atom of Mn took the place of one of Ge or V in a ferromagnetic supercell of 72 atoms that repeats every 9.6 Å, and the atoms were relaxed in the fixed cell. Each of two unlike sites was calculated."], "caution": "Some of these results are doubtful; see the notes after them.", "values": {"replaces": "Ge", "heat_of_solution_from_its_element_eV": 0.1, "chemical_potential_of_the_replaced_atom_for_that_heat_from_its_element_eV": 0.0, "heat_of_solution_at_saturation_eV": 0.41, "change_of_volume_Å3_per_solute_atom": 1.4, "solute_moment_μB": 3.6}, "structure": {"cell": {"a": 4.775, "c": 6.582}, "sites": [["V", "3c", 0.5, 0, 0], ["Ge", "6i", 0.1662, 0.3324, 0]], "relaxed_in": "r²SCAN", "starting_structure": "a calculated one from the Materials Project"}, "ground_state": {"method": "r²SCAN", "program": "dft", "energy_above_hull_meV_per_atom": 95, "magnetic_order": "ferromagnetic"}, "notes_on_the_results": {"notes": ["Its heat of solution on Ge is 0.10 eV, counted from antiferromagnetic δ-Mn (space group Im-3m, lower in r²SCAN than its usual form). By these energies the host lies above a mixture of other phases, and so can't grow in equilibrium. The conditions that those would set stand in for its growth, with a chemical potential, counted from the element at 0 K, of 0.00 eV for Ge. The heat would be 0.27 eV on V. At saturation the heat on Ge is 0.41 eV, with chemical potentials, counted from the elements at 0 K, of −0.31 eV for Mn and 0.00 eV for Ge, in equilibrium with elemental Ge and solid Mn₅Ge₃ from the Materials Project. The higher the heat at saturation, the less dissolves. The host lies 95 meV per atom above its competing phases of other formulas, and is taken as level with them for the chemical potentials, which is a convention: setting them by the host and some of those phases could move a heat by many times that much.", "With the Mn on Ge, relaxing moves the nearest atoms: 5 Ge by 0.08 Å inwards on average; 5 V by 0.05 Å outwards on average. The Mn ends 0.02 Å off the site, and as nearest neighbours has 5 Ge at 2.55 to 2.71 Å and 5 V at 2.68 to 2.79 Å. By the cell's stress and the host's bulk modulus, each atom of Mn would swell the crystal by 1.4 Å³, or 10% of a mean atom's volume. The Mn has a moment of 3.62 μB, along the host's. It changes the crystal's net moment by −2.89 μB.", "On V the Mn would change the volume by +2.0 Å³, has a moment of 3.14 μB along the host's, and has 10 Ge at 2.61 to 2.79 Å.", "No site between the atoms was calculated. Each cell was relaxed again after the Mn had been pushed 0.3 Å off its place, so that no symmetry could hold it. That gained no more than 0.02 eV. A lower form may still have been missed. Zero-point motion and the entropy of vibrations are left out.", "The real host may have no moments, and any that they induce on the solute would then be false too.", "The remaining notes are on the crystal's structure and ground state.", "Learned potentials relaxed some other structures of this formula and put them higher, and DFT didn't calculate them, so one may still be lower.", "DFT often gives a metal weak moments that the real one lacks, so this one's may not be real."]}, "run_times": {"this_property": ["Choice of a supercell: 3 s on 16 vCPUs (AMD EPYC).", "r²SCAN single point (9 atoms, 1,440 k-points, spin-polarised): 17 s on 16 vCPUs (AMD EPYC).", "r²SCAN single point, 2 runs (9 atoms, 1,440 k-points, spin-polarised): 36 to 78 s each on 4 vCPUs (Intel Xeon).", "r²SCAN single point, 6 runs (72 atoms, spin-polarised): from 2.0 min (18 k-points) to 19 min (180 k-points) on 16 vCPUs (AMD EPYC), summing to 40 min.", "r²SCAN relaxation in a fixed cell, 7 runs (72 atoms, 18 k-points, spin-polarised): from 2.7 min (3 steps) to 9.6 min (5 steps) on 16 vCPUs, summing to 39 min.", "Together these used 21 vCPU-hours.", "Its runs, timed or not, include those on the perfect crystal, but not any shared ones behind its elements' energies and its competing phases."]}}